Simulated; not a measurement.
{"material": "amorphous SiO₂/largely crystalline HfO₂ with an oxide layer of 50% W and 50% Yb, at 10.9×10¹⁴ cations/cm²", "family": "thinner and thicker dipole layers between amorphous silica and largely crystalline hafnia", "design": {"dopant": "Yb", "codopant": "W", "share": 50, "cations": 12}, "added_cations_1e14_per_cm2": {"W": 5.44, "Yb": 5.44}, "method": "Learned potentials made this structure. NEP89 quenched the two films, and PET-MAD relaxed them, and then, with every mass set to 25 u, melted the middle of the stack at 5000 K, held it at 3200 K for 4.5 ps, cooled it to 1400 K in 9 ps and then to 100 K, and relaxed it. r²SCAN in VASP at 420 eV (PAW, Γ point, dipole correction) then relaxed it for up to 12 steps, towards 0.12 eV/Å. Atoms tagged 0 stayed where the potentials put them, and those tagged 2 moved as one body. A threshold shift is the vacuum step of a blank, which is the same stack with a layer of HfO₂, less this stack's. The learned potential is poor for open 4f shells, so it melted Lu in place of Yb, and only the DFT relaxation tells the two apart. There Yb is trivalent, with its 4f electrons held in the core, so their levels are left out of the gap. Our DFT code has no PAW file of Eu, Gd or Yb with 4f in the core, so VASP calculated these cells. The undoped ones are our DFT code's. The blank's layer has as many cations as this one. What HSE06 adds to the blank is taken from a blank with eight. No cell was tested for whether bonds still join the silica to the hafnia.", "check_against_measurements": "At this dose the method failed its check. With La, Al and Y, mean shifts from the blank were 0.37 V off, where predicting no shift gives 0.29, though the three came out in the measured order. From the stack with no layer, which wasn't the check's zero, they were 0.20 V off. The measured values were interpolated or scaled from other doses, and the other elements and quantities are unchecked at this one. No measured shift was compared for W. No measured shift was compared for Yb.", "limits": "There is no silicon channel, gate metal or fixed charge, and the layer was put at the interface by hand. The potentials have no explicit long-range electrostatics. PET-MAD's energies favour large dipoles more than r²SCAN's do, so it probably exaggerates differences between layers. The slab's free faces can set its gap. The melt's height is fixed by an assumed volume for each oxide, which the added thickness mostly repeats.", "note": "This is one small glass. Its step scatters from glass to glass by 0.6 to 1.2 V, depending on the layer, so only the mean of many is a prediction. A state's shares are of its weight inside VASP's PAW spheres, and another division would give other shares.", "zero_of_the_shifts": "The blank only adds HfO₂ to HfO₂, which should shift nothing, yet its vacuum step lies 0.41 ± 0.05 V from that of the stack with no layer, for an unknown cause. So the zero of these shifts is unsure by about that much, and those from the blank were mostly more negative than the measured ones. This layer's mean shift is negative from the blank and positive from the stack with no layer, so the calculation doesn't show which way it moves a threshold.", "threshold_shift_of_all_cells_V": {"mean": -0.281, "standard_error": 0.092, "cells": 128, "mean_from_the_stack_with_no_layer": 0.129}, "r2SCAN": {"vacuum_step_hafnia_less_silica_eV": -2.226, "slab_gap_eV": 2.956, "highest_filled_state_shares": {"O": 0.9, "Si": 0.0, "Hf": 0.02, "W": 0.02, "Yb": 0.06}, "lowest_empty_state_shares": {"O": 0.2, "Si": 0.0, "Hf": 0.04, "W": 0.7, "Yb": 0.06}, "threshold_shift_V": 0.869, "largest_force_left_eV_per_angstrom": 0.217, "dopants": {"W": {"effective_coordination_number": 4.89, "oxygen_bond_angstrom": 1.868, "share_of_its_oxygens_on_Si": 0.03, "share_of_its_oxygens_on_Hf": 0.53}, "Yb": {"effective_coordination_number": 5.43, "oxygen_bond_angstrom": 2.198, "share_of_its_oxygens_on_Si": 0.11, "share_of_its_oxygens_on_Hf": 0.5}}, "Si_O_Si_bridges": 46, "oxygens_on_one_Si": 4, "O_O_bonds": 0}, "structure_from_the_learned_potentials": {"cell_angstrom": [10.5, 10.5, 32.0], "elements": "O Si O Si O O O Si Si Si Si O O O O O O O Si O O O O O O O O Si Si O O O Si Si Si Si O O O O O Si O Si Si O O Si O O O Si Si Si O O Si O O O O O O O O O O Si Si O O Si O O O O Hf O Hf O Hf O O O O O O O Hf O O O O Hf O Hf Hf Hf Hf Hf O O O O O O O O Hf Hf O O O O O O O O Hf Hf O O Hf O Hf O O Hf O Hf O Hf O O Hf O Hf O Hf Hf O Hf O O O W O O O O O Yb O O O Yb W O Yb W O Yb W O O O O O Yb O Yb O O O O O O O O W O O W", "tags": "111000110111011110001100110111010010110011110001111000000001000001000001122112111111121221121221221122221211112111222112122222222112112122121122111111111111111111111111111111111111111", "positions_angstrom": [[6.597, 6.538, 12.612], [3.632, 1.853, 12.305], [6.68, 2.4, 10.205], [8.991, 2.382, 6.589], [5.299, 9.043, 7.488], [9.316, 6.219, 5.503], [2.688, 0.584, 12.8], [9.005, 0.721, 11.717], [4.609, 7.704, 8.071], [0.878, 5.378, 10.261], [6.519, 2.36, 11.826], [1.784, 10.424, 10.459], [9.418, 9.768, 7.85], [0.05, 1.084, 12.13], [7.336, 5.415, 10.27], [1.896, 6.675, 10.189], [4.059, 5.261, 9.99], [3.86, 3.095, 8.376], [1.38, 1.75, 6.948], [6.755, 5.609, 5.495], [7.266, 4.325, 17.832], [4.391, 7.754, 9.676], [10.026, 8.776, 5.502], [5.055, 3.831, 6.236], [6.309, 3.903, 12.245], [8.816, 0.922, 10.107], [8.08, 2.36, 7.943], [3.499, 6.711, 10.586], [10.039, 5.554, 12.776], [9.756, 7.135, 12.504], [10.437, 7.407, 7.701], [7.869, 1.639, 12.427], [5.292, 5.45, 6.169], [2.692, 6.386, 6.52], [2.693, 0.969, 9.635], [8.342, 5.941, 9.129], [3.719, 6.98, 12.137], [9.886, 5.63, 9.68], [0.071, 2.704, 6.861], [8.96, 0.892, 5.884], [1.711, 4.137, 9.648], [1.364, 0.091, 12.011], [0.7, 5.014, 11.824], [10.009, 8.555, 11.807], [9.948, 10.167, 6.352], [8.339, 5.241, 7.688], [8.464, 3.611, 5.67], [7.582, 1.494, 9.216], [8.808, 9.634, 12.101], [0.866, 9.133, 12.503], [5.235, 1.482, 12.301], [4.161, 2.634, 6.854], [5.199, 0.071, 8.003], [8.218, 5.172, 6.069], [0.951, 0.298, 6.35], [2.693, 2.35, 6.182], [10.4, 7.28, 6.07], [2.547, 5.174, 7.613], [3.906, 0.121, 8.981], [10.212, 8.559, 10.185], [8.208, 7.57, 8.97], [5.4, 6.366, 7.536], [3.919, 6.022, 5.486], [6.625, 0.3, 8.711], [1.715, 1.569, 8.511], [3.216, 2.056, 10.738], [4.995, 1.237, 6.877], [9.597, 8.398, 8.7], [3.162, 4.442, 8.941], [3.12, 7.67, 7.414], [1.366, 6.71, 5.668], [7.19, 5.239, 11.909], [2.798, 0.889, 15.592], [1.636, 9.712, 26.51], [1.637, 6.215, 26.514], [10.356, 2.699, 22.683], [9.028, 4.476, 22.344], [1.634, 2.712, 26.51], [6.364, 2.808, 21.133], [2.642, 6.221, 22.61], [3.665, 0.985, 22.448], [0.112, 5.176, 14.251], [2.326, 4.58, 20.725], [5.284, 6.243, 15.454], [7.856, 2.773, 22.568], [4.041, 4.465, 24.501], [7.656, 7.927, 20.664], [9.29, 4.47, 24.5], [2.787, 7.963, 26.086], [5.137, 9.755, 22.871], [10.203, 0.585, 20.803], [9.294, 7.962, 24.501], [10.218, 4.743, 20.69], [2.783, 0.963, 26.083], [6.562, 0.965, 24.697], [3.669, 4.449, 22.38], [0.201, 9.713, 24.981], [5.452, 6.214, 24.985], [6.314, 6.202, 21.132], [9.047, 7.937, 22.376], [9.287, 0.969, 24.498], [1.316, 4.465, 24.696], [9.327, 9.717, 26.449], [9.325, 2.717, 26.45], [5.835, 3.335, 15.568], [9.329, 6.214, 26.456], [9.348, 3.995, 16.384], [3.875, 7.384, 17.502], [3.764, 7.992, 22.469], [1.204, 6.288, 21.11], [6.566, 4.466, 24.695], [10.482, 9.677, 22.8], [7.642, 4.45, 20.622], [5.156, 6.233, 22.855], [4.037, 0.964, 24.5], [6.888, 6.214, 26.514], [4.078, 9.715, 26.458], [5.148, 2.666, 22.793], [3.977, 1.333, 18.996], [8.033, 0.965, 26.082], [2.325, 0.746, 20.774], [4.078, 6.212, 26.454], [8.037, 7.964, 26.085], [1.321, 7.964, 24.694], [2.783, 4.462, 26.084], [6.885, 2.716, 26.512], [6.568, 7.963, 24.696], [5.448, 2.716, 24.984], [6.887, 9.713, 26.511], [8.998, 1.007, 22.398], [2.117, 4.294, 16.143], [5.449, 9.713, 24.985], [10.394, 6.232, 22.826], [5.132, 7.996, 20.998], [0.198, 2.715, 24.981], [4.927, 0.822, 20.821], [8.035, 4.465, 26.084], [1.312, 0.964, 24.694], [6.364, 9.682, 21.18], [0.2, 6.215, 24.985], [7.859, 6.212, 22.506], [9.122, 4.415, 18.817], [4.043, 7.97, 24.503], [4.075, 2.714, 26.453], [5.094, 4.513, 20.939], [0.321, 4.907, 16.083], [6.766, 9.626, 19.1], [1.622, 6.572, 19.144], [9.517, 2.551, 19.237], [7.532, 1.004, 20.822], [6.224, 6.609, 19.022], [8.556, 0.707, 18.929], [10.359, 8.06, 20.858], [4.202, 8.95, 15.034], [2.522, 2.624, 18.997], [0.453, 7.963, 18.125], [7.68, 8.006, 18.615], [2.553, 9.78, 22.684], [3.64, 2.964, 15.364], [3.144, 9.777, 16.225], [5.764, 2.48, 19.162], [1.064, 2.661, 20.729], [5.276, 6.426, 17.241], [1.605, 8.957, 16.466], [6.861, 7.704, 17.011], [3.81, 10.119, 17.892], [2.277, 8.12, 21.067], [0.115, 6.62, 16.441], [2.571, 4.742, 18.52], [9.074, 9.18, 18.164], [5.04, 7.351, 13.621], [2.607, 2.701, 22.433], [3.397, 3.031, 13.342], [4.536, 2.037, 17.172], [8.964, 6.659, 18.693], [7.483, 1.581, 17.215], [7.896, 9.67, 22.544], [1.168, 9.619, 19.324], [4.64, 4.772, 17.686], [1.19, 9.695, 21.122], [8.644, 4.82, 12.524], [0.5, 4.551, 18.061], [6.29, 2.9, 17.242]]}, "structure_after_r2SCAN": {"cell_angstrom": [10.5, 10.5, 32.0], "elements": "O Si O Si O O O Si Si Si Si O O O O O O O Si O O O O O O O O Si Si O O O Si Si Si Si O O O O O Si O Si Si O O Si O O O Si Si Si O O Si O O O O O O O O O O Si Si O O Si O O O O Hf O Hf O Hf O O O O O O O Hf O O O O Hf O Hf Hf Hf Hf Hf O O O O O O O O Hf Hf O O O O O O O O Hf Hf O O Hf O Hf O O Hf O Hf O Hf O O Hf O Hf O Hf Hf O Hf O O O W O O O O O Yb O O O Yb W O Yb W O Yb W O O O O O Yb O Yb O O O O O O O O W O O W", "tags": "111000110111011110001100110111010010110011110001111000000001000001000001122112111111121221121221221122221211112111222112122222222112112122121122111111111111111111111111111111111111111", "positions_angstrom": [[6.497, 6.6, 12.562], [3.602, 1.912, 12.292], [6.643, 2.396, 10.2], [8.991, 2.382, 6.589], [5.299, 9.043, 7.488], [9.316, 6.219, 5.503], [2.656, 0.65, 12.805], [8.99, 0.785, 11.712], [4.609, 7.704, 8.071], [0.867, 5.38, 10.28], [6.482, 2.398, 11.818], [1.784, 10.435, 10.471], [9.418, 9.768, 7.85], [0.036, 1.139, 12.12], [7.286, 5.442, 10.238], [1.876, 6.683, 10.206], [4.044, 5.274, 10.001], [3.86, 3.095, 8.376], [1.38, 1.75, 6.948], [6.755, 5.609, 5.495], [6.976, 4.901, 17.8], [4.384, 7.76, 9.675], [10.026, 8.776, 5.502], [5.055, 3.831, 6.236], [6.242, 3.943, 12.209], [8.809, 0.968, 10.106], [8.08, 2.36, 7.943], [3.48, 6.728, 10.58], [9.942, 5.619, 12.739], [9.678, 7.198, 12.48], [10.437, 7.407, 7.701], [7.84, 1.688, 12.426], [5.292, 5.45, 6.169], [2.692, 6.386, 6.52], [2.693, 0.968, 9.628], [8.342, 5.941, 9.129], [3.69, 7.059, 12.126], [9.873, 5.629, 9.7], [0.071, 2.704, 6.861], [8.96, 0.892, 5.884], [1.71, 4.146, 9.668], [1.344, 0.135, 12.011], [0.649, 5.054, 11.856], [9.988, 8.61, 11.798], [9.948, 10.167, 6.352], [8.339, 5.241, 7.688], [8.464, 3.611, 5.67], [7.565, 1.507, 9.21], [8.795, 9.698, 12.093], [0.836, 9.183, 12.519], [5.204, 1.527, 12.338], [4.161, 2.634, 6.854], [5.199, 0.071, 8.003], [8.218, 5.172, 6.069], [0.951, 0.298, 6.35], [2.693, 2.35, 6.182], [10.4, 7.28, 6.07], [2.547, 5.174, 7.613], [3.906, 0.121, 8.981], [10.206, 8.589, 10.184], [8.208, 7.57, 8.97], [5.4, 6.366, 7.536], [3.919, 6.022, 5.486], [6.625, 0.3, 8.711], [1.715, 1.569, 8.511], [3.221, 2.064, 10.716], [4.995, 1.237, 6.877], [9.597, 8.398, 8.7], [3.162, 4.442, 8.941], [3.12, 7.67, 7.414], [1.366, 6.71, 5.668], [7.097, 5.292, 11.869], [2.679, 1.292, 15.471], [1.344, 10.258, 26.382], [1.345, 6.76, 26.386], [10.079, 3.221, 22.548], [8.763, 5.03, 22.224], [1.342, 3.258, 26.382], [6.119, 3.396, 21.016], [2.382, 6.755, 22.494], [3.376, 1.542, 22.328], [-0.072, 5.312, 14.263], [2.074, 5.12, 20.621], [5.188, 6.631, 15.354], [7.588, 3.336, 22.461], [3.749, 5.01, 24.372], [7.41, 8.445, 20.569], [8.998, 5.016, 24.371], [2.494, 8.509, 25.957], [4.869, 10.297, 22.762], [9.83, 1.004, 20.667], [9.002, 8.508, 24.373], [9.962, 5.305, 20.6], [2.491, 1.509, 25.954], [6.269, 1.511, 24.569], [3.4, 4.996, 22.261], [-0.092, 10.258, 24.852], [5.159, 6.76, 24.856], [6.06, 6.751, 21.038], [8.78, 8.478, 22.253], [8.995, 1.515, 24.37], [1.024, 5.01, 24.568], [9.035, 10.262, 26.32], [9.033, 3.263, 26.322], [5.673, 3.81, 15.472], [9.036, 6.76, 26.328], [9.047, 4.617, 16.518], [3.695, 7.758, 17.378], [3.499, 8.526, 22.349], [0.942, 6.823, 20.998], [6.273, 5.012, 24.566], [10.209, 10.21, 22.706], [7.38, 5.007, 20.532], [4.886, 6.784, 22.747], [3.745, 1.51, 24.372], [6.596, 6.76, 26.385], [3.786, 10.261, 26.33], [4.886, 3.184, 22.65], [3.763, 1.814, 18.844], [7.74, 1.511, 25.954], [1.928, 1.346, 20.773], [3.786, 6.758, 26.325], [7.745, 8.509, 25.956], [1.028, 8.51, 24.566], [2.491, 5.008, 25.956], [6.592, 3.262, 26.383], [6.276, 8.509, 24.568], [5.155, 3.261, 24.856], [6.594, 10.259, 26.383], [8.7, 1.563, 22.273], [1.953, 4.677, 16.12], [5.156, 10.259, 24.857], [10.124, 6.783, 22.72], [4.88, 8.53, 20.893], [-0.094, 3.26, 24.853], [4.577, 1.24, 20.675], [7.743, 5.011, 25.956], [1.02, 1.509, 24.565], [6.085, 10.223, 21.07], [-0.092, 6.761, 24.856], [7.595, 6.752, 22.408], [8.888, 4.937, 18.694], [3.751, 8.516, 24.375], [3.782, 3.26, 26.324], [4.83, 5.079, 20.829], [0.16, 5.317, 16.099], [6.562, 10.154, 19.005], [1.386, 7.081, 19.044], [9.265, 3.1, 19.255], [7.216, 1.572, 20.734], [5.998, 7.142, 18.944], [8.357, 1.214, 18.887], [10.09, 8.573, 20.741], [4.07, 9.285, 14.955], [2.365, 3.137, 18.931], [0.248, 8.495, 18.014], [7.475, 8.521, 18.519], [2.296, 10.312, 22.574], [3.47, 3.369, 15.254], [3.004, 10.169, 16.115], [5.493, 2.988, 19.089], [0.789, 3.268, 20.585], [5.14, 6.833, 17.14], [1.417, 9.423, 16.386], [6.678, 8.185, 16.899], [3.65, 10.56, 17.786], [2.007, 8.643, 20.985], [0.125, 7.06, 16.348], [2.411, 5.276, 18.437], [8.868, 9.698, 18.062], [5.025, 7.663, 13.494], [2.35, 3.276, 22.348], [3.332, 3.153, 13.244], [4.358, 2.479, 17.05], [8.771, 7.159, 18.582], [7.319, 2.143, 17.19], [7.628, 10.215, 22.412], [0.98, 10.146, 19.214], [4.453, 5.174, 17.576], [0.92, 10.23, 21.024], [8.557, 4.879, 12.479], [0.346, 4.948, 18.059], [6.071, 3.425, 17.175]]}, "run_times": ["melt and quench of 2 cells with the learned potential PET-MAD, 64 runs (183 atoms): 2,363 to 5,221 s each on 4 vCPUs (AMD EPYC, Intel Xeon).", "r²SCAN relaxation in VASP, 128 runs (183 atoms): 1,918 to 6,652 s each on 16 vCPUs (AMD EPYC, Intel Xeon).", "HSE06 single point in VASP, 4 runs (183 atoms): 1,917 to 3,871 s each on 16 vCPUs (AMD EPYC)."]}